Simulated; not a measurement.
{"material": "Fm-3m Co₂FeAl(111) on Pnma TlF₃(101)", "family": "metals on semiconductors and insulators", "design": {"substrate": "TlF3", "film": "Co2FeAl", "fit": 1}, "method": "One abrupt interface between two stoichiometric slabs in vacuum, at 0 K, with the film strained to the substrate. Indices are on the axes of each space group's standard setting. Each crystal was relaxed beforehand in r²SCAN+rVV10 in VASP. The learned potential PET-MAD ranked its faces and endings, and with D3 chose the arrangement, and but for magnetic metals and some other magnets set the film's thinning and inner displacements and each slab's far face, which DFT holds as they are. r²SCAN+rVV10 in our DFT code (PAW, 480 eV, dipole correction) relaxed up to 6 Å on each side of the interface, and the same atoms of each slab alone, for up to three pairs of endings. The values are those of the pair with the highest work of separation less the cost of its two cuts, which is the potential's less what the bare slabs gain in DFT. Band edges are those of the unstrained bulk crystals in HSE06, plus any spin–orbit shift from r²SCAN in VASP, lined up by the atoms' potentials in each slab's middle, and followed to the interface along any field there.", "check_against_measurements": {"summary": "The barriers were compared with published measurements on 249 pairs, whatever face was measured and with a pair's two barriers related by its measured gap, and were 0.45 eV off for electrons and 0.53 for holes (root mean square), with the largest misses on wide gaps. Their differences between two substrates under one metal beat predicting none, though for electrons only narrowly without the gaps of over 5 eV, but those between two metals on one substrate didn't: they were 0.44 eV off against 0.38, though 70% of those measured at 0.2 eV or more had the right sign. The works were compared with those of 62 pairs, mostly from liquid drops on ceramics or glass and then raised by 28% (the median by which the solid metals' calculated surface energies exceed their liquids' measured surface tensions), and were 0.76 J/m² too high on average, most of all on nitrides, SiC and diamond, and their differences were worse than predicting none (1.04 against 0.54 J/m²). The dipole is unchecked. Where two metals' barriers were calculated to differ by 0.65 eV or more, the measured difference was typically a third of that, so a ranking of metals is the calculation's, and may not hold in real contacts. The 25 electron barriers that were calculated at 0.6 eV or less, with 1.5 eV or more for holes, were 0.5 eV too low on average. About a fifth of the library was added after this comparison: most of its magnets, ordered alloys and semimetals, every crystal of over 24 atoms, and those with Pr, Nd or a noble gas. Eleven electron barriers with those metals, seven of them Cr's, were then 0.77 eV off, or 0.43 without Cr on BN, which was 2.2 eV too low. Three more were stopped unfinished.", "properties": {"electron barrier": {"bar": "missed, with an error in a change of substrate of 0.63 eV, against a bar of 0.40 and 1.31 for predicting no change", "least_change_taken_as_resolved": "0.65 eV"}, "hole barrier": {"bar": "missed, with an error in a change of substrate of 0.80 eV, against a bar of 0.40 and 1.71 for predicting no change", "least_change_taken_as_resolved": "0.8 eV"}}, "failed": {"a barrier's change between two metals on one substrate": "an error of 0.44 eV, against a bar of 0.40 and 0.38 for predicting no change", "work of separation": "an error in a change of 1.04 J/m², against a bar of 0.45 and 0.54 for predicting no change"}}, "known_limit": "Against measurements of liquid metals on crystals with a gap, this method's works of separation did worse than predicting no change. They are those of ideal, clean faces, and can be many times the measured ones, above all on diamond, SiC and nitrides.", "warnings": ["Nothing tests how far the two crystals would react in time, or whether this interface could be grown. Other faces, endings or oxygen contents can give very different values."], "caution": "Some of these results are doubtful; see the notes after them.", "substrate": {"formula": "TlF3", "space_group": "Pnma", "lattice_lengths_A": [5.979, 6.957, 4.694], "face": "(101)", "cells_in_the_ending": 1, "outer_planes_before_relaxing": "F, F₃ at 1.0 Å, Tl at 1.5 Å, TlF₂ at 2.0 Å (the cut goes through a plane of F₂, and leaves it partly filled, with F)", "on_the_relaxed_bare_face": "each element's outermost atom lies at a depth of 0.0 Å for F and 1.4 Å for Tl", "hse06_gap_eV": 3.24, "r2scan_rvv10_gap_without_spin_orbit_coupling_eV": 1.88, "spin_orbit_coupling_included": true, "bare_ionisation_energy_eV": 10.97, "bare_electron_affinity_eV": 7.73}, "film": {"formula": "Co2FeAl", "space_group": "Fm-3m", "lattice_lengths_A": [5.644, 5.644, 5.644], "face": "(111)", "cells_in_the_ending": 1, "outer_planes_before_relaxing": "Al, Co at 0.8 Å, Fe at 1.6 Å, Co at 2.4 Å", "on_the_relaxed_bare_face": "each element's outermost atom lies at a depth of 0.0 Å for Al, 0.9 Å for Co and 1.5 Å for Fe", "note": "The lattice lengths are the unstrained crystal's, and the bare levels the strained film's.", "bare_work_function_eV": 4.34}, "fit": "4 cells of Co₂FeAl(111) on 1 of TlF₃(101), with [1-21] along [010], in 52.9 Å² and 144 atoms; the film is strained by +0.7% and −4.8% in the plane and +2.3% along its normal", "values": {"electron_barrier_eV": -0.83, "hole_barrier_eV": 4.07, "work_of_separation_J_per_m2": 4.44, "shortest_distance_across_A": 1.66, "interface_dipole_eV": -2.56}, "standard_errors": {"electron_barrier_eV": 0.83, "hole_barrier_eV": 0.83, "interface_dipole_eV": 0.83}, "definitions": {"electron_barrier_eV": "The substrate's conduction edge less the Fermi level.", "hole_barrier_eV": "The Fermi level less the substrate's valence edge.", "work_of_separation_J_per_m2": "The energy to part the interface into two relaxed slabs, with the film still strained.", "shortest_distance_across_A": "The shortest distance between an atom of the substrate and one of the film.", "interface_dipole_eV": "How far joining raises the film's levels against the substrate's, from where a common vacuum level puts them.", "standard_errors": "Rough allowances for tied endings, a field in a slab, charge in r²SCAN's bands or a semimetal's gap on the k-mesh. They aren't statistical, and leave out the method's own error."}, "search": ["the learned potential PET-MAD, with D3's dispersion, relaxed 30 placings of 3 pairs of endings, and has a work of separation of 4.23 J/m² for this one", "TlF₃ ends, before relaxing and in one cell of its face, in F, F₃ at 1.0 Å, Tl at 1.5 Å, TlF₂ at 2.0 Å (the cut goes through a plane of F₂, and leaves it partly filled, with F)", "Co₂FeAl ends, before relaxing and in one cell of its face, in Al, Co at 0.8 Å, Fe at 1.6 Å, Co at 2.4 Å", "the potential has no spin, and was given Ni in place of Co and Cr in place of Fe", "in the search, ferromagnetic Co₂FeAl kept its bulk's structure throughout"], "other_endings": [], "bonding": "shortest distance across 1.66 Å (Al–F, the film's atom first); contacts within 1.17 times their covalent radii and 0.7 Å of both atoms' shortest: Al–F 11.3 per nm² at 1.66–1.75 Å, Co–F 3.8 per nm² at 2.02 Å", "structure": {"cell_A": [[6.957, 0.0, 0.0], [0.0, 7.602, 0.0], [0.0, 0.0, 46.08]], "symbols": "F F F F Tl Tl F F F F Tl Tl F F F F F F F F Tl Tl F F F F Tl Tl F F F F F F F F Tl Tl F F F F Tl Tl F F F F F F F F Tl Tl F F F F Tl Tl F F F F F F F F Tl Tl F F F F Tl Tl F F F F Co Fe Co Al Co Fe Co Al Co Fe Co Al Co Fe Co Al Co Fe Co Al Co Fe Co Al Co Fe Co Al Co Fe Co Al Co Fe Co Al Co Fe Co Al Co Fe Co Al Co Fe Co Al Co Fe Co Al Co Fe Co Al Co Fe Co Al Co Fe Co Al", "substrate_atoms": 80, "positions_from_the_learned_potential_A": [[1.75, 5.58, 6.53], [1.75, 1.9, 7.05], [3.82, 0.1, 7.27], [6.64, 0.09, 7.27], [1.74, 3.79, 7.91], [1.75, 7.29, 7.94], [3.97, 2.93, 8.25], [6.46, 2.92, 8.24], [3.16, 5.34, 8.61], [0.32, 5.34, 8.61], [5.23, 0.92, 8.73], [5.22, 4.47, 9.21], [2.99, 0.59, 9.63], [0.49, 0.59, 9.63], [5.22, 6.55, 9.77], [1.74, 3.13, 10.02], [5.21, 2.05, 10.56], [1.73, 6.14, 10.96], [3.94, 4.55, 11.07], [6.5, 4.55, 11.07], [1.74, 0.61, 11.52], [1.74, 4.16, 11.9], [3.95, 7.5, 12.13], [6.48, 7.5, 12.13], [3.02, 2.31, 12.24], [0.46, 2.31, 12.24], [5.22, 5.63, 12.51], [5.22, 1.59, 12.83], [3.02, 5.24, 13.36], [0.46, 5.24, 13.36], [5.22, 3.65, 13.48], [1.74, 0.14, 13.7], [5.22, 6.75, 14.37], [1.74, 3.24, 14.59], [3.94, 1.66, 14.71], [6.5, 1.66, 14.71], [1.74, 5.31, 15.24], [1.74, 1.26, 15.56], [3.94, 4.58, 15.83], [6.5, 4.58, 15.83], [3.02, 7.01, 15.93], [0.46, 7.01, 15.93], [5.22, 2.73, 16.21], [5.22, 6.29, 16.52], [3.02, 2.34, 17.05], [0.46, 2.34, 17.05], [5.22, 0.75, 17.17], [1.74, 4.84, 17.4], [5.22, 3.86, 18.06], [1.74, 0.34, 18.28], [3.94, 6.36, 18.41], [6.5, 6.36, 18.41], [1.74, 2.41, 18.94], [1.74, 5.96, 19.25], [3.94, 1.65, 19.63], [6.52, 1.71, 19.9], [3.01, 4.09, 19.76], [0.48, 4.06, 19.75], [5.27, 7.47, 19.83], [5.18, 3.51, 20.14], [3.22, 6.6, 20.74], [0.69, 7.01, 20.86], [5.52, 5.5, 20.88], [1.96, 2.11, 21.34], [4.79, 0.48, 21.97], [2.97, 5.82, 23.32], [4.44, 3.49, 22.21], [0.54, 3.97, 22.89], [2.45, 0.22, 22.33], [2.53, 3.72, 23.41], [4.54, 0.04, 25.4], [0.73, 0.21, 23.51], [3.11, 1.72, 23.85], [1.12, 2.47, 25.39], [5.89, 5.91, 23.44], [5.89, 1.98, 23.86], [3.78, 3.79, 25.48], [1.57, 5.19, 25.66], [6.01, 4.45, 26.11], [0.22, 7.25, 26.06], [1.03, 6.03, 39.55], [2.19, 4.13, 38.71], [6.83, 4.13, 37.88], [1.03, 6.03, 37.05], [2.19, 4.13, 36.21], [6.83, 4.13, 35.38], [1.03, 6.03, 34.55], [2.19, 4.13, 33.71], [6.83, 4.13, 32.88], [1.03, 6.03, 32.05], [2.19, 4.13, 31.22], [6.83, 4.13, 30.38], [1.03, 6.03, 29.55], [2.19, 4.13, 28.72], [6.83, 4.13, 27.88], [1.03, 6.03, 27.05], [1.03, 2.23, 39.55], [2.19, 0.33, 38.71], [6.83, 0.33, 37.88], [1.03, 2.23, 37.05], [2.19, 0.33, 36.21], [6.83, 0.33, 35.38], [1.03, 2.23, 34.55], [2.19, 0.33, 33.71], [6.83, 0.33, 32.88], [1.03, 2.23, 32.05], [2.19, 0.33, 31.22], [6.83, 0.33, 30.38], [1.03, 2.23, 29.55], [2.19, 0.33, 28.72], [6.83, 0.33, 27.88], [1.03, 2.23, 27.05], [4.51, 0.33, 39.55], [5.67, 6.03, 38.71], [3.35, 6.03, 37.88], [4.51, 0.33, 37.05], [5.67, 6.03, 36.21], [3.35, 6.03, 35.38], [4.51, 0.33, 34.55], [5.67, 6.03, 33.71], [3.35, 6.03, 32.88], [4.51, 0.33, 32.05], [5.67, 6.03, 31.22], [3.35, 6.03, 30.38], [4.51, 0.33, 29.55], [5.67, 6.03, 28.72], [3.35, 6.03, 27.88], [4.51, 0.33, 27.05], [4.51, 4.13, 39.55], [5.67, 2.23, 38.71], [3.35, 2.23, 37.88], [4.51, 4.13, 37.05], [5.67, 2.23, 36.21], [3.35, 2.23, 35.38], [4.51, 4.13, 34.55], [5.67, 2.23, 33.71], [3.35, 2.23, 32.88], [4.51, 4.13, 32.05], [5.67, 2.23, 31.22], [3.35, 2.23, 30.38], [4.51, 4.13, 29.55], [5.67, 2.23, 28.72], [3.35, 2.23, 27.88], [4.51, 4.13, 27.05]], "relaxed_positions_A": [[1.75, 5.58, 6.53], [1.75, 1.9, 7.05], [3.82, 0.1, 7.27], [6.64, 0.09, 7.27], [1.74, 3.79, 7.91], [1.75, 7.29, 7.94], [3.97, 2.93, 8.25], [6.46, 2.92, 8.24], [3.16, 5.34, 8.61], [0.32, 5.34, 8.61], [5.23, 0.92, 8.73], [5.22, 4.47, 9.21], [2.99, 0.59, 9.63], [0.49, 0.59, 9.63], [5.22, 6.55, 9.77], [1.74, 3.13, 10.02], [5.21, 2.05, 10.56], [1.73, 6.14, 10.96], [3.94, 4.55, 11.07], [6.5, 4.55, 11.07], [1.74, 0.61, 11.52], [1.74, 4.16, 11.9], [3.95, 7.5, 12.13], [6.48, 7.5, 12.13], [3.02, 2.31, 12.24], [0.46, 2.31, 12.24], [5.22, 5.63, 12.51], [5.22, 1.59, 12.83], [3.02, 5.24, 13.36], [0.46, 5.24, 13.36], [5.22, 3.65, 13.48], [1.74, 0.14, 13.7], [5.22, 6.75, 14.37], [1.74, 3.24, 14.59], [3.94, 1.66, 14.71], [6.5, 1.66, 14.71], [1.74, 5.31, 15.24], [1.74, 1.26, 15.56], [3.94, 4.58, 15.83], [6.5, 4.58, 15.83], [3.02, 7.01, 15.93], [0.46, 7.01, 15.93], [5.22, 2.73, 16.21], [5.22, 6.29, 16.52], [3.02, 2.34, 17.05], [0.46, 2.34, 17.05], [5.22, 0.75, 17.17], [1.74, 4.84, 17.4], [5.22, 3.86, 18.06], [1.74, 0.34, 18.28], [3.94, 6.36, 18.41], [6.5, 6.36, 18.41], [1.74, 2.41, 18.94], [1.74, 5.96, 19.25], [3.91, 1.63, 19.68], [6.53, 1.71, 19.85], [3.02, 4.1, 19.84], [0.5, 4.11, 19.81], [5.26, 7.47, 19.91], [5.22, 3.53, 20.18], [3.18, 6.59, 20.79], [0.67, 7.1, 20.85], [5.49, 5.56, 20.99], [1.84, 2.14, 21.38], [4.66, 0.45, 22.11], [2.69, 5.81, 23.35], [4.38, 3.53, 22.27], [0.31, 3.97, 22.95], [2.33, 0.2, 22.37], [2.36, 3.67, 23.05], [4.47, 0.09, 25.6], [0.55, 0.15, 23.52], [2.89, 1.73, 23.89], [0.91, 2.33, 25.68], [5.68, 5.9, 23.61], [5.75, 1.97, 24.01], [3.22, 4.08, 25.32], [0.75, 4.87, 26.22], [5.5, 3.86, 26.4], [0.56, 7.41, 26.33], [0.85, 6.0, 39.76], [2.01, 4.1, 38.93], [6.65, 4.1, 38.1], [0.85, 6.0, 37.26], [2.01, 4.1, 36.43], [6.65, 4.1, 35.6], [0.85, 6.0, 34.76], [2.01, 4.1, 33.93], [6.65, 4.1, 33.1], [0.88, 6.0, 32.27], [2.04, 4.1, 31.44], [6.73, 4.1, 30.57], [0.97, 5.99, 29.72], [2.14, 4.1, 28.95], [6.72, 4.15, 27.99], [1.44, 6.12, 27.14], [0.85, 2.2, 39.76], [2.01, 0.3, 38.93], [6.65, 0.3, 38.1], [0.85, 2.2, 37.26], [2.01, 0.3, 36.43], [6.65, 0.3, 35.6], [0.85, 2.2, 34.76], [2.01, 0.3, 33.93], [6.65, 0.3, 33.1], [0.88, 2.2, 32.27], [2.06, 0.3, 31.45], [6.74, 0.3, 30.61], [0.96, 2.2, 29.73], [2.17, 0.29, 28.98], [6.72, 0.28, 28.12], [1.37, 2.15, 27.26], [4.33, 0.3, 39.76], [5.49, 6.0, 38.93], [3.17, 6.0, 38.1], [4.33, 0.3, 37.26], [5.49, 6.0, 36.43], [3.17, 6.0, 35.6], [4.33, 0.3, 34.76], [5.49, 6.0, 33.93], [3.17, 6.0, 33.1], [4.37, 0.3, 32.29], [5.56, 5.99, 31.47], [3.24, 5.99, 30.7], [4.45, 0.3, 29.81], [5.6, 6.0, 29.08], [3.37, 5.97, 28.35], [4.19, 0.29, 27.25], [4.33, 4.1, 39.76], [5.49, 2.2, 38.93], [3.17, 2.2, 38.1], [4.33, 4.1, 37.26], [5.49, 2.2, 36.43], [3.17, 2.2, 35.6], [4.33, 4.1, 34.76], [5.49, 2.2, 33.93], [3.17, 2.2, 33.1], [4.36, 4.1, 32.28], [5.56, 2.2, 31.45], [3.24, 2.2, 30.7], [4.45, 4.09, 29.74], [5.62, 2.19, 29.0], [3.37, 2.19, 28.37], [3.86, 4.06, 26.91]], "largest_force_eV_per_A": 0.157}, "notes_on_the_results": {"warnings": ["TlF₃'s bare levels, and so the dipole, are those of its partly filled plane, and may be far from a real surface's. So may the line-up, where the crystals hardly bond.", "The Fermi level has reached r²SCAN's own conduction band, whose carriers hold it back, so the barriers are less sure. The edges are read just behind the relaxed atoms.", "A negative barrier's size isn't reliable, since the edges were corrected after the charge had settled, and the k-mesh misses the band's extremum. It means that there is little or no barrier, and that the other is about the gap.", "The joined cell has rearranged, moving an atom of F in TlF₃ by 3.0 Å, and another search could end elsewhere.", "The crystals have begun to react or mix, and the values include that. These atoms have lost at least half of their shortest bonds to their own crystal, and are bonded to the other: 6 F of TlF₃ (from Tl to Al).", "The calculated cell of TlF₃ differs in shape from its measured one by over 5%, so the fit and the strains may not be the real crystal's."]}, "run_times": ["structure search with the learned potential PET-MAD and D3 (144 atoms): 597 s on 16 vCPUs (AMD EPYC).", "r²SCAN+rVV10 potentials and edges of a bulk crystal in our DFT code (16 atoms): 5 s on 16 vCPUs (AMD EPYC).", "HSE06 band edges of a bulk crystal in our DFT code (16 atoms): 10 s on 16 vCPUs (AMD EPYC).", "r²SCAN+rVV10 relaxation of a slab in our DFT code, 5 runs (64 to 144 atoms): 85 to 2,166 s each on 16 vCPUs (AMD EPYC, Intel Xeon).", "r²SCAN+rVV10 single point of a slab in our DFT code (144 atoms): 497 s on 60 vCPUs (Intel Xeon).", "r²SCAN+rVV10 single point of a slab in our DFT code, 2 runs (64 to 80 atoms): 59 to 121 s each on 16 vCPUs (AMD EPYC)."]}